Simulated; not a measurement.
{"formula": "YCrMoO6", "space_group": "P-31c", "property": "Bader charges", "method": {"name": "r²SCAN+U (U = 1 eV on Cr and 2.7 eV on Mo), with Bader's analysis of the density", "program": "our DFT code", "known_error": "In our tests on over 100 crystals, our DFT code's and VASP's mean charges of an element differed by 0.01 e in the median, and by about 0.3 e at most, in perchlorates, where our DFT code's match a calculation with all the electrons."}, "notes": ["A Bader charge is not an oxidation state: in a salt it's usually smaller, and in an alloy it also counts how the atoms share the space.", "Our own script averages the atoms' charges, and gives any maximum of the density on a bond between two like atoms of a non-metal or metalloid to those atoms.", "The remaining notes are on the crystal's structure and ground state.", "In our tests on oxides, the gap in r²SCAN with a U missed measured ones by 0.5 eV on average, and was about as often too wide as too narrow.", "r²SCAN+U can choose the wrong magnetic order, or give one to a crystal that really has none."], "caution": "The crystal's structure or ground state is in some doubt; see the notes after the results.", "values": {"mean_charges_e": {"Y": 2.35, "Cr": 1.88, "Mo": 2.94, "O": -1.19}, "mean_basin_volumes_Å3": {"Y": 12.8, "Cr": 7.6, "Mo": 8.3, "O": 13.4}}, "structure": {"cell": {"a": 5.089, "c": 9.707}, "sites": [["Y", "2b", 0, 0, 0], ["Cr", "2c", "1/3", "2/3", 0.25], ["Mo", "2d", "2/3", "1/3", 0.25], ["O", "12i", 0.009, 0.366, 0.6404]], "relaxed_in": "r²SCAN+U (U = 1 eV on Cr and 2.7 eV on Mo)", "starting_structure": "a calculated one from the Open Quantum Materials Database"}, "ground_state": {"method": "r²SCAN+U", "program": "our DFT code", "energy_above_hull_meV_per_atom": 47, "magnetic_order": "ferromagnetic", "kind_of_order_is_decided_in_this_method": false}, "notes_on_the_results": {"notes": ["The remaining notes are on the crystal's structure and ground state.", "The magnetic order is undecided, since the lowest states are too close to rank with confidence.", "The gap depends on the order: in r²SCAN+U and on the same k-points, another state, with opposed spins and no net moment, has a gap that is 0.12 eV wider."]}, "run_times": {"this_property": ["Our DFT code, r²SCAN+U single point with Bader charges (18 atoms, 256 k-points, spin-polarised): 20 s on 16 vCPUs (AMD EPYC)."]}}